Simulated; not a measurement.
{"material": "CuZn(110) on Ta-ended Ta₂AlC(0001) (211 MAX structure)", "family": "metal films on conducting carbides and nitrides", "design": {"metal": "CuZn(110)", "substrate": "Ta2AlC(0001):Ta"}, "interface": "CuZn(110) on Ta-ended Ta₂AlC(0001) (211 MAX structure)", "metal_structure": "caesium chloride", "model": "A clean film on a clean face, at 0 K. It is strained to a common cell with at least six of its atoms to a layer, and never to a smaller one or a multiple of that, even where the two lattices match, so it usually meets the face at many different sites. The work of adhesion is the work to part them, or twice the metal's surface energy if that is less. The contact angle follows from it by the Young–Dupré equation.", "method": "r²SCAN+rVV10 with PAW at 450 eV, in the DFT code. The learned potential PET-MAD searched for the face's reconstruction and the film's placing, and DFT relaxed the lowest that it found, with the ceramic's lower half held and the film's outer layers rigid. There is no dipole correction. Each material's crystal and surface energy, and an insulator's band edges, were calculated once beforehand, and aren't among this design's timed runs.", "check_against_measurements": {"summary": "The work of adhesion was compared with published wetting, mostly read at second hand (Samsonov 1980, Xiao 1996, Nicholas 1998, Frage 2002, and others). Nearly all is of liquid drops, whose works were divided by 0.78, the median ratio of the liquids' measured tensions to the calculated surface energies. Only six pairs on these crystals were scored, too few for a verdict. Changes between Ag, Cu, Co and Ni on TiN were 0.89 J/m² off, against 1.68 for predicting none. The one change of substrate was 2.7 J/m² off, against a single doubtful angle for Co on ZrN, so the least change is supported only for a change of metal. On TiN and TiC, Ag, Cu, Co and Sn came out 0.5 to 1.2 J/m² too high. Pairs that reacted in the laboratory or were disputed were left out, though some are allowed here, such as Co on TiC. The angle was not scored, and the height is unchecked. Those six are all on the rock salt structure. Two that were found later, Cu on Mo₂C and Ag on Ti₂SnC, were missed by 0.1 and 0.2 J/m². The second was calculated to wet fully, so its value is just twice silver's surface energy. The other structures are unchecked, as are films of Sb, Bi and compounds.", "properties": {"work of adhesion": {"bar": "missed, with an error in a change of 1.30 J/m² where at most 0.45 was allowed, on 4 independent changes where 8 were needed", "least_change_taken_as_resolved": "1.5 J/m²"}}}, "known_limit": "The work to part is the strained film's, while the metal's surface energy is the unstrained one. The contact angle, the cap on the work of adhesion and any interface energy therefore mix the two, and may be biased where the strain changes the film's area by over 5%, as it does in this cell. The size of that bias wasn't calculated.", "warnings": ["This face's ending names its highest atoms, or an ionic crystal's highest cation, which needn't make up its whole outer plane.", "The film is perfectly ordered, and none of its elements is let gather at a face. Its contact angle is only formal."], "caution": "Some of these results are doubtful; see the notes after them.", "work_of_adhesion_J_per_m2": 3.23, "work_to_part_J_per_m2": 4.3, "work_to_part_before_sides_relax_J_per_m2": 4.66, "work_to_part_by_PET_MAD_J_per_m2": 3.71, "given_back_as_sides_relax_J_per_m2": {"film": 0.31, "ceramic": 0.05}, "contact_angle_degrees": 0, "metal_surface_energy_J_per_m2": 1.61, "ceramic_surface_energy_mean_of_both_faces_J_per_m2": 2.78, "first_layer_above_highest_ceramic_atom_angstrom": 2.22, "first_layer_to_nearest_ceramic_atom": {"Cu–Al": {"least_angstrom": 7.03, "mean_angstrom": 7.1, "film_atoms": 7, "film_atoms_near_the_least": 7, "near_means_within_angstrom": 0.35}, "Cu–Ta": {"least_angstrom": 2.56, "mean_angstrom": 2.62, "film_atoms": 7, "film_atoms_near_the_least": 7, "near_means_within_angstrom": 0.35}, "Cu–C": {"least_angstrom": 3.52, "mean_angstrom": 3.63, "film_atoms": 7, "film_atoms_near_the_least": 7, "near_means_within_angstrom": 0.35}, "Zn–Al": {"least_angstrom": 7.1, "mean_angstrom": 7.14, "film_atoms": 7, "film_atoms_near_the_least": 7, "near_means_within_angstrom": 0.35}, "Zn–Ta": {"least_angstrom": 2.68, "mean_angstrom": 2.72, "film_atoms": 7, "film_atoms_near_the_least": 7, "near_means_within_angstrom": 0.35}, "Zn–C": {"least_angstrom": 3.47, "mean_angstrom": 3.64, "film_atoms": 7, "film_atoms_near_the_least": 6, "near_means_within_angstrom": 0.35}}, "in_the_top_angstrom_of_a_cell_of_the_bare_face": "1 Ta", "area_angstrom2": 89.7, "film_principal_strains": [0.0696, 0.003], "angle_as_laid_between_film_shortest_in_plane_bond_and_face_shortest_repeat_degrees": 17.5, "k_mesh": [5, 2, 1], "crystals": ["Ta₂AlC is indexed in P63/mmc, with a = 3.069 Å, c = 13.909 Å, as DFT relaxed it. It started from the Materials Project's entry mp-1025441, which PET-MAD relaxed first.", "CuZn is indexed in Pm-3m, with a = 2.906 Å, as DFT relaxed it. It started from the Crystallography Open Database's entry 9008814, which PET-MAD relaxed first."], "structure_relaxed_by_PET_MAD": {"cell_angstrom": [[-0.0, 5.315, 0.0], [-16.878, -2.658, 0.0], [0.0, 0.0, 31.132]], "elements": ["Al", "Al", "Al", "Al", "Al", "Al", "Al", "Al", "Al", "Al", "Al", "Ta", "Ta", "Ta", "Ta", "Ta", "Ta", "Ta", "Ta", "Ta", "Ta", "Ta", "C", "C", "C", "C", "C", "C", "C", "C", "C", "C", "C", "Ta", "Ta", "Ta", "Ta", "Ta", "Ta", "Ta", "Ta", "Ta", "Ta", "Ta", "Al", "Al", "Al", "Al", "Al", "Al", "Al", "Al", "Al", "Al", "Al", "Ta", "Ta", "Ta", "Ta", "Ta", "Ta", "Ta", "Ta", "Ta", "Ta", "Ta", "C", "C", "C", "C", "C", "C", "C", "C", "C", "C", "C", "Ta", "Ta", "Ta", "Ta", "Ta", "Ta", "Ta", "Ta", "Ta", "Ta", "Ta", "Zn", "Zn", "Zn", "Zn", "Zn", "Zn", "Zn", "Cu", "Cu", "Cu", "Cu", "Cu", "Cu", "Cu", "Zn", "Zn", "Zn", "Zn", "Zn", "Zn", "Zn", "Cu", "Cu", "Cu", "Cu", "Cu", "Cu", "Cu", "Zn", "Zn", "Zn", "Zn", "Zn", "Zn", "Zn", "Cu", "Cu", "Cu", "Cu", "Cu", "Cu", "Cu", "Zn", "Zn", "Zn", "Zn", "Zn", "Zn", "Zn", "Cu", "Cu", "Cu", "Cu", "Cu", "Cu", "Cu"], "positions_angstrom": [[-15.346, 1.773, 5.5], [-12.277, 1.773, 5.5], [-13.812, -0.884, 5.5], [-9.209, 1.773, 5.5], [-10.743, -0.884, 5.5], [-6.14, 1.773, 5.5], [-7.674, -0.884, 5.5], [-3.071, 1.773, 5.5], [-4.606, 4.431, 5.5], [-0.003, 1.773, 5.5], [-1.537, 4.431, 5.5], [-13.815, 0.889, 7.719], [-10.746, 0.889, 7.719], [-12.28, -1.768, 7.719], [-7.677, 0.889, 7.719], [-9.212, 3.547, 7.719], [-4.609, 0.889, 7.719], [-6.143, 3.547, 7.719], [-1.54, 0.889, 7.719], [-3.074, 3.547, 7.719], [-15.349, -1.768, 7.719], [-0.006, 3.547, 7.719], [-15.346, 0.002, 8.976], [-12.278, 0.002, 8.976], [-13.812, 2.659, 8.976], [-9.209, 0.002, 8.976], [-10.743, 2.659, 8.976], [-6.14, 0.002, 8.976], [-7.675, 2.659, 8.976], [-3.072, 0.002, 8.976], [-4.606, 2.659, 8.976], [-0.003, 0.002, 8.976], [-1.537, 2.659, 8.976], [-15.343, 1.772, 10.237], [-12.275, 1.772, 10.237], [-13.809, -0.886, 10.237], [-9.206, 1.772, 10.237], [-10.74, -0.886, 10.237], [-6.137, 1.772, 10.237], [-7.672, -0.886, 10.237], [-3.069, 1.772, 10.237], [-4.603, 4.429, 10.237], [0.0, 1.772, 10.237], [-1.534, 4.429, 10.237], [-13.821, 0.875, 12.486], [-10.746, 0.892, 12.481], [-12.286, -1.771, 12.483], [-7.669, 0.88, 12.487], [-9.203, 3.547, 12.483], [-4.606, 0.873, 12.489], [-6.139, 3.531, 12.49], [-1.539, 0.889, 12.488], [-3.077, 3.541, 12.487], [-15.353, -1.782, 12.488], [-0.004, 3.54, 12.486], [-15.34, 1.76, 14.737], [-12.286, 1.775, 14.722], [-13.825, -0.898, 14.736], [-9.206, 1.776, 14.725], [-10.738, -0.875, 14.719], [-6.128, 1.754, 14.741], [-7.664, -0.888, 14.737], [-3.073, 1.772, 14.737], [-4.61, 4.409, 14.738], [-16.877, -0.883, 14.737], [-1.532, 4.432, 14.731], [-15.345, -0.024, 16.027], [-12.264, 0.001, 15.965], [-13.813, 2.633, 16.02], [-9.215, 0.012, 15.977], [-10.731, 2.678, 15.968], [-6.135, -0.031, 16.028], [-7.682, 2.637, 15.978], [-3.06, 0.005, 15.982], [-4.6, 2.636, 16.03], [-16.885, 2.657, 15.993], [-1.543, 2.67, 15.997], [-13.784, 0.828, 17.263], [-10.76, 0.936, 17.241], [-12.267, -1.773, 17.219], [-7.681, 0.864, 17.256], [-9.183, 3.576, 17.254], [-4.595, 0.836, 17.256], [-6.172, 3.473, 17.27], [-1.53, 0.923, 17.26], [-3.083, 3.583, 17.25], [-15.367, -1.829, 17.281], [-16.879, 0.883, 17.247], [-2.964, 0.422, 19.56], [0.033, 1.965, 19.478], [-4.768, 4.013, 19.521], [-9.542, 0.079, 19.537], [-7.944, 2.345, 19.54], [-12.045, -0.224, 19.451], [-15.11, 1.644, 19.526], [-2.291, 2.823, 19.59], [-0.633, -0.49, 19.507], [-5.6, 1.597, 19.518], [-10.406, 2.898, 19.546], [-7.176, -0.564, 19.499], [-12.713, 2.172, 19.414], [-14.335, -1.055, 19.575], [-3.946, 2.204, 21.489], [-1.562, 4.054, 21.637], [-6.337, 0.405, 21.605], [-11.234, 1.7, 21.542], [-8.759, -1.518, 21.53], [-13.566, 0.144, 21.581], [-15.999, -2.083, 21.518], [-1.506, 1.358, 21.549], [-16.066, 0.563, 21.57], [-3.948, -0.436, 21.69], [-8.752, 1.146, 21.635], [-6.338, 3.093, 21.511], [-11.175, -0.965, 21.618], [-13.583, 2.794, 21.609], [-2.735, 0.503, 23.577], [-0.324, 2.401, 23.577], [-5.146, 3.92, 23.577], [-9.968, 0.123, 23.577], [-7.557, 2.022, 23.577], [-12.379, -1.775, 23.577], [-14.79, 1.642, 23.577], [-2.735, 3.16, 23.577], [-0.324, -0.256, 23.577], [-5.146, 1.262, 23.577], [-9.968, 2.781, 23.577], [-7.557, -0.636, 23.577], [-12.379, 0.883, 23.577], [-14.79, -1.016, 23.577], [-3.94, 2.211, 25.632], [-1.529, 4.11, 25.632], [-6.352, 0.313, 25.632], [-11.174, 1.832, 25.632], [-8.763, -1.585, 25.632], [-13.585, -0.067, 25.632], [-15.996, -1.965, 25.632], [-1.529, 1.452, 25.632], [-15.996, 0.693, 25.632], [-3.94, -0.446, 25.632], [-8.763, 1.072, 25.632], [-6.352, 2.971, 25.632], [-11.174, -0.826, 25.632], [-13.585, 2.591, 25.632]]}, "structure_relaxed_by_DFT": {"cell_angstrom": [[-0.0, 5.315, 0.0], [-16.878, -2.658, 0.0], [0.0, 0.0, 31.132]], "elements": ["Al", "Al", "Al", "Al", "Al", "Al", "Al", "Al", "Al", "Al", "Al", "Ta", "Ta", "Ta", "Ta", "Ta", "Ta", "Ta", "Ta", "Ta", "Ta", "Ta", "C", "C", "C", "C", "C", "C", "C", "C", "C", "C", "C", "Ta", "Ta", "Ta", "Ta", "Ta", "Ta", "Ta", "Ta", "Ta", "Ta", "Ta", "Al", "Al", "Al", "Al", "Al", "Al", "Al", "Al", "Al", "Al", "Al", "Ta", "Ta", "Ta", "Ta", "Ta", "Ta", "Ta", "Ta", "Ta", "Ta", "Ta", "C", "C", "C", "C", "C", "C", "C", "C", "C", "C", "C", "Ta", "Ta", "Ta", "Ta", "Ta", "Ta", "Ta", "Ta", "Ta", "Ta", "Ta", "Zn", "Zn", "Zn", "Zn", "Zn", "Zn", "Zn", "Cu", "Cu", "Cu", "Cu", "Cu", "Cu", "Cu", "Zn", "Zn", "Zn", "Zn", "Zn", "Zn", "Zn", "Cu", "Cu", "Cu", "Cu", "Cu", "Cu", "Cu", "Zn", "Zn", "Zn", "Zn", "Zn", "Zn", "Zn", "Cu", "Cu", "Cu", "Cu", "Cu", "Cu", "Cu", "Zn", "Zn", "Zn", "Zn", "Zn", "Zn", "Zn", "Cu", "Cu", "Cu", "Cu", "Cu", "Cu", "Cu"], "positions_angstrom": [[-15.346, 1.773, 5.5], [-12.277, 1.773, 5.5], [-13.812, -0.884, 5.5], [-9.209, 1.773, 5.5], [-10.743, -0.884, 5.5], [-6.14, 1.773, 5.5], [-7.674, -0.884, 5.5], [-3.071, 1.773, 5.5], [-4.606, 4.431, 5.5], [-0.003, 1.773, 5.5], [-1.537, 4.431, 5.5], [-13.815, 0.889, 7.719], [-10.746, 0.889, 7.719], [-12.28, -1.768, 7.719], [-7.677, 0.889, 7.719], [-9.212, 3.547, 7.719], [-4.609, 0.889, 7.719], [-6.143, 3.547, 7.719], [-1.54, 0.889, 7.719], [-3.074, 3.547, 7.719], [-15.349, -1.768, 7.719], [-0.006, 3.547, 7.719], [-15.346, 0.002, 8.976], [-12.278, 0.002, 8.976], [-13.812, 2.659, 8.976], [-9.209, 0.002, 8.976], [-10.743, 2.659, 8.976], [-6.14, 0.002, 8.976], [-7.675, 2.659, 8.976], [-3.072, 0.002, 8.976], [-4.606, 2.659, 8.976], [-0.003, 0.002, 8.976], [-1.537, 2.659, 8.976], [-15.343, 1.772, 10.237], [-12.275, 1.772, 10.237], [-13.809, -0.886, 10.237], [-9.206, 1.772, 10.237], [-10.74, -0.886, 10.237], [-6.137, 1.772, 10.237], [-7.672, -0.886, 10.237], [-3.069, 1.772, 10.237], [-4.603, 4.429, 10.237], [0.0, 1.772, 10.237], [-1.534, 4.429, 10.237], [-13.803, 0.879, 12.46], [-10.742, 0.894, 12.455], [-12.271, -1.767, 12.457], [-7.674, 0.891, 12.46], [-9.204, 3.55, 12.457], [-4.608, 0.885, 12.458], [-6.146, 3.538, 12.46], [-1.536, 0.891, 12.453], [-3.073, 3.549, 12.453], [-15.341, -1.78, 12.459], [0.006, 3.544, 12.456], [-15.339, 1.758, 14.696], [-12.279, 1.775, 14.695], [-13.819, -0.898, 14.694], [-9.21, 1.781, 14.7], [-10.737, -0.872, 14.695], [-6.139, 1.767, 14.703], [-7.671, -0.88, 14.698], [-3.074, 1.781, 14.688], [-4.614, 4.425, 14.693], [-16.878, -0.891, 14.685], [-1.537, 4.433, 14.681], [-15.352, -0.029, 15.975], [-12.261, 0.001, 15.93], [-13.814, 2.636, 15.982], [-9.22, 0.022, 15.956], [-10.729, 2.688, 15.948], [-6.135, -0.017, 15.987], [-7.691, 2.654, 15.942], [-3.061, 0.014, 15.919], [-4.594, 2.648, 15.979], [-16.891, 2.653, 15.934], [-1.545, 2.678, 15.939], [-13.785, 0.818, 17.192], [-10.766, 0.943, 17.201], [-12.271, -1.77, 17.174], [-7.678, 0.874, 17.2], [-9.183, 3.58, 17.211], [-4.585, 0.851, 17.196], [-6.175, 3.482, 17.202], [-1.533, 0.923, 17.187], [-3.078, 3.603, 17.183], [-15.381, -1.833, 17.213], [-16.886, 0.886, 17.18], [-2.949, 0.353, 19.46], [0.057, 1.98, 19.412], [-4.807, 4.003, 19.452], [-9.551, 0.097, 19.472], [-7.938, 2.362, 19.453], [-12.042, -0.22, 19.384], [-15.092, 1.611, 19.45], [-2.26, 2.764, 19.458], [-0.589, -0.45, 19.418], [-5.608, 1.588, 19.439], [-10.413, 2.88, 19.446], [-7.202, -0.552, 19.412], [-12.71, 2.145, 19.335], [-14.32, -1.053, 19.458], [-3.926, 2.205, 21.387], [-1.584, 4.028, 21.517], [-6.341, 0.399, 21.517], [-11.205, 1.637, 21.434], [-8.771, -1.531, 21.432], [-13.59, 0.201, 21.46], [-15.969, -2.065, 21.426], [-1.499, 1.318, 21.421], [-16.095, 0.593, 21.486], [-3.959, -0.423, 21.586], [-8.72, 1.144, 21.544], [-6.331, 3.094, 21.41], [-11.197, -1.016, 21.523], [-13.547, 2.836, 21.504], [-2.736, 0.503, 23.459], [-0.325, 2.402, 23.459], [-5.147, 3.92, 23.459], [-9.969, 0.124, 23.459], [-7.558, 2.022, 23.459], [-12.38, -1.775, 23.459], [-14.791, 1.642, 23.459], [-2.736, 3.161, 23.459], [-0.325, -0.256, 23.459], [-5.147, 1.262, 23.459], [-9.969, 2.781, 23.459], [-7.558, -0.636, 23.459], [-12.38, 0.883, 23.459], [-14.791, -1.015, 23.459], [-3.941, 2.212, 25.514], [-1.53, 4.11, 25.514], [-6.352, 0.313, 25.514], [-11.175, 1.832, 25.514], [-8.764, -1.585, 25.514], [-13.586, -0.066, 25.514], [-15.997, -1.964, 25.514], [-1.53, 1.452, 25.514], [-15.997, 0.693, 25.514], [-3.941, -0.446, 25.514], [-8.764, 1.073, 25.514], [-6.352, 2.971, 25.514], [-11.175, -0.826, 25.514], [-13.586, 2.591, 25.514]]}, "work_of_adhesion_is_capped": "The calculated work to part is larger than the metal's own work of cohesion, so the work of adhesion is the latter. The work to part is the interface's, and a margin of under about 0.1 J/m² doesn't settle which would break first.", "notes_on_the_results": {"warnings": ["The first layer's atoms have moved sideways against one another by 0.7 Å in rms, so that layer has turned or rearranged under the rest of the film, and the results are for that structure. In PET-MAD this placing takes 3.71 J/m² to part, against a median of 3.70 for all 16."]}, "run_times": ["search of a film's placings with PET-MAD (144 atoms): 126 s on 16 vCPUs (AMD EPYC).", "r²SCAN+rVV10 relaxation of a slab, 5 runs (56 to 144 atoms): 63 to 1,148 s each on 16 vCPUs (AMD EPYC, Intel Xeon)."]}